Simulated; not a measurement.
{"formula": "SrAu4Ga2Sn", "space_group": "R-3m", "property": "Mössbauer parameters", "of": {"nucleus": "197Au"}, "method": {"name": "r²SCAN", "program": "dft", "known_error": "Those of linear gold(I) were 11 to 38% too small, and those of square-planar gold(III) up to 1.9 mm/s off, most of all where the measured one is near zero."}, "notes": ["Spin–orbit coupling is left out, which can move the gradients at and beside Au and Sn. In our tests it moved some heavy elements' by next to nothing, and Bi's in Bi₂Se₃ by over half.", "The line was fitted to shifts from −1.47 to +2.45 mm/s, so one outside that range may be further off."], "values": {"sites": {"Au1": {"isomer_shift_mm_per_s": null, "quadrupole_splitting_mm_per_s": 0.49, "Vzz_1e21_V_per_m2": 4.65, "asymmetry": 0, "Vzz_axis": "along c"}, "Au2": {"isomer_shift_mm_per_s": null, "quadrupole_splitting_mm_per_s": 0.58, "Vzz_1e21_V_per_m2": 5.43, "asymmetry": 0, "Vzz_axis": "along c"}}}, "structure": {"cell": {"a": 4.364, "c": 31.548}, "sites": [["Sr", "3a", 0, 0, 0], ["Au", "6c", 0, 0, 0.1209], ["Au", "6c", 0, 0, 0.3998], ["Ga", "6c", 0, 0, 0.2527], ["Sn", "3b", 0, 0, 0.5]], "relaxed_in": "r²SCAN", "starting_structure": "a calculated one from the Alexandria database"}, "ground_state": {"method": "r²SCAN", "program": "dft", "energy_above_hull_meV_per_atom": 92, "magnetic_order": "none"}, "notes_on_the_results": {"notes": ["The parameters are for atoms at rest. Velocities are for the γ ray of 77.3 keV. The splitting has the sign of eQVzz, for the ground level's tabulated quadrupole moment Q of +547 mb (Stone, IAEA, INDC(NDS)-0833, 2021). A site's number counts its element's sites in the structure's order.", "At Au1 the isomer shift comes out as +2.62 mm/s.", "At Au2 the isomer shift comes out as +5.30 mm/s.", "By Löwdin's projections in the DFT code, Au1's d orbitals hold 9.65 electrons, and dxy + dx²−y² − (dxz + dyz)/2 − dz² is −0.04, with z along the axis of Vzz; Au2's d orbitals hold 9.61 electrons, and dxy + dx²−y² − (dxz + dyz)/2 − dz² is −0.06, with z along the axis of Vzz. These counts move charge from anions to cations, so they compare only between sites with like neighbours, and to about 0.03 electron. A positive imbalance makes Vzz more positive, but uneven p orbitals, which aren't counted, often outweigh it.", "The isomer shift is against a source in Pt, from the density at the nucleus by a straight line that is fitted to the measured shifts of 12 sites. It misses those by nearly a fifth of their range, so the shift isn't given as a value."]}, "run_times": {"this_property": ["r²SCAN single point with electric field gradients (8 atoms, 2,700 k-points): 67 s on 4 vCPUs (Intel Xeon).", "r²SCAN single point with electric field gradients on a coarser k-mesh as a check (8 atoms, 1,250 k-points): 54 s on 4 vCPUs (Intel Xeon).", "r²SCAN single point (8 atoms, 675 k-points): 28 s on 4 vCPUs (AMD EPYC).", "Together these used 9.9 vCPU-minutes."]}}